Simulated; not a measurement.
{"formula": "ZrO2", "space_group": "P2_1/c", "property": "the elastic constants, and the bulk, shear and Young's moduli, in a hybrid", "method": {"name": "small strains in a hybrid, starting from the crystal as relaxed in r²SCAN0", "program": "dft", "run_in": "r²SCAN0", "as_run": ["The DFT code strained the relaxed crystal in r²SCAN0. Its stresses are corrected for a coarse k-mesh by runs of r²SCAN."], "by_quantity": ["bulk modulus: r²SCAN0, Hill's mean"], "in_general": "The crystal is strained slightly along each independent direction, in the hybrid that relaxed it and its own magnetic order. Each cell's atoms are relaxed on a coarse k-mesh, and r²SCAN's change of stress on a fine one corrects for that, except in a magnetic or correlated insulator, or where a strain nearly closes r²SCAN's gap. The moduli are Hill's means at 0 K. The DFT code relaxes the crystal and each strained cell's atoms, and gives the stresses. Our own scripts combine them and fit the constants."}, "notes": ["The DFT code strained the relaxed crystal in r²SCAN0. Its stresses are corrected for a coarse k-mesh by runs of r²SCAN."], "values": {"bulk_modulus_in_GPa": 202, "shear_modulus_in_GPa": 98, "Young's_modulus_in_GPa": 254}, "structure": {"cell": {"a": 5.132, "b": 5.195, "c": 5.3, "beta": 99.33}, "sites": [["Zr", "4e", 0.2244, 0.041, 0.2908], ["O", "4e", 0.0495, 0.7429, 0.5218], ["O", "4e", 0.4309, 0.1676, 0.6545]], "relaxed_in": "r²SCAN0", "starting_structure": "a measured one from the Crystallography Open Database"}, "notes_on_the_results": {"notes": ["Elastic constants in GPa (atoms relaxed under strains of about 1%, x along a and y in the plane of a and b): C₁₁ = 344, C₁₂ = 190, C₁₃ = 92.3, C₂₂ = 424, C₂₃ = 179, C₃₃ = 267, C₄₄ = 95.8, C₅₅ = 95.9, C₆₆ = 138, C₁₅ = 51.3, C₂₅ = −6.9, C₃₅ = 11.7, C₄₆ = −11.2.", "A polycrystal, by Hill's mean: bulk modulus 202 GPa, shear modulus 98.4 GPa, Young's modulus 254 GPa, Poisson's ratio 0.29.", "Held at the hybrid's lattice and not its own, and with its atoms relaxed, r²SCAN gives a bulk modulus of 177 GPa and a shear modulus of 91.2 GPa."]}, "run_times": {"this_calculation": ["r²SCAN relaxation in a fixed cell for the elastic constants, 9 runs (12 atoms, 126 k-points): from 12 s (6 steps) to 32 s (7 steps) on 16 vCPUs, summing to 3.1 min.", "r²SCAN0 relaxation in a fixed cell for the elastic constants, 8 runs (12 atoms, 3×3×3 k-mesh): from 60 s (5 steps) to 3.5 min (7 steps) on 16 vCPUs, summing to 14 min.", "r²SCAN single point for the elastic constants, 16 runs (12 atoms): from 3 s (3×3×3 k-mesh) to 16 s (126 k-points) on 4 vCPUs, summing to 1.9 min.", "Together these used 4.7 vCPU-hours."]}}